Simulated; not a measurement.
{"formula": "MnZr(BO3)2", "space_group": "R-3", "property": "band gap and magnetic moments under pressure", "method": {"name": "r²SCAN+U (U = 1.7 eV on Mn), from cells of slightly less and more volume with the shape and atoms relaxed, at 0 K", "program": "dft", "known_error": "In our tests of r²SCAN on nine mostly stiff crystals without moments, the gap's dE/d ln V was on average 1.0 eV from the measured one and its dE/dP 7 meV per GPa, though a soft crystal's error per GPa can be many times that, and those tests say nothing of a magnet's slopes."}, "notes": ["The remaining notes are on the crystal's structure and ground state.", "In our tests on oxides of divalent Mn or Ni, the gap in r²SCAN with a U was mostly too narrow, by up to 1.8 eV.", "r²SCAN+U can choose the wrong magnetic order, or give one to a crystal that really has none."], "values": {"gap_slope_with_pressure_meV_per_GPa": -40.3, "gap_slope_with_log_volume_eV": 5.69, "least_direct_gap_slope_with_log_volume_eV": 5.67, "log_moment_slope_with_log_volume": 0.06, "hydrostatic_bulk_modulus_GPa": 141}, "structure": {"cell": {"a": 4.829, "c": 15.471}, "sites": [["Mn", "3a", 0, 0, 0], ["Zr", "3b", 0, 0, 0.5], ["B", "6c", 0, 0, 0.2487], ["O", "18f", 0.0137, 0.2917, 0.2478]], "relaxed_in": "r²SCAN+U (U = 1.7 eV on Mn)", "starting_structure": "a calculated one from the Open Quantum Materials Database"}, "ground_state": {"method": "r²SCAN+U", "program": "dft", "energy_above_hull_meV_per_atom": 9, "band_gap_eV": 3.69, "magnetic_order": "antiferromagnetic"}, "notes_on_the_results": {"notes": ["With 2% less and more volume (steps of 0.02 in ln V), and the shape and atoms relaxed, in the same magnetic order, the pressure changes by +2.95 and −2.69 GPa, which is a bulk modulus of 141 GPa. Each 1% of volume changes a by 0.21% and c by 0.58%.", "The r²SCAN+U gap changes by −117 meV when squeezed and by +111 meV when stretched, so dE/d ln V is 5.69 eV and dE/dP is −40.3 meV per GPa.", "The gap stays direct, so the least direct gap has nearly the same slope.", "The integral of the spin density's size, which is 0.50 μB per atom, changes by −0.12% when squeezed and by +0.11% when stretched, so d ln m/d ln V is 0.06."]}, "run_times": {"this_property": ["r²SCAN+U relaxation in a fixed cell, 9 runs (20 atoms, 192 k-points, spin-polarised): from 27 s (1 step) to 61 s (5 steps) on 16 vCPUs (AMD EPYC), summing to 6.9 min.", "r²SCAN+U single point with band energies, 3 runs (20 atoms, 192 k-points, bands at 94 k-points, spin-polarised): 16 to 27 s each on 16 vCPUs (AMD EPYC), summing to 68 s.", "Together these used 2.1 vCPU-hours."]}}